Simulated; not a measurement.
{"formula": "ScZr2Sb2", "space_group": "P4/mbm", "property": "optical response and colour of a metal", "method": {"name": "r²SCAN", "program": "dft", "known_error": "In our tests on 21 metals, its reflectance near 633 nm missed the measured one by 4 percentage points in the median, but by 19 to 28 in copper, TiN and AuAl₂, and in an earlier test by 38 in VN."}, "notes": ["The spectrum is that of independent particles, without local fields or spin–orbit coupling. The free electrons' damping isn't calculated, but taken as 0.1 eV. The transitions between bands are smeared by 0.1 eV, and their lifetimes, which would smooth peaks and dips, are left out.", "A reflectance is a flat surface's at normal incidence, and the colour is that of its mirror reflection in daylight. They and ε are means over polarisations. The film is free-standing and has that mean ε, and the sunlight is AM1.5G. The sphere is far smaller than the wavelength, and a value for a range is a mean over photon energy.", "The lowest plasmon is taken as the first energy at which ε₁ rises through zero with an ε₂ under 2, or under 5 if that zero is sharp. The strongest peak of energy loss can lie far higher. Over 8 eV ε₁ often grazes zero, so the plasmon can be many eV wide, and another zero could have counted. Its energy hasn't been tested against measurement."], "structure": {"cell": {"a": 7.75, "c": 3.83}, "sites": [["Sc", "2a", 0, 0, 0], ["Zr", "4h", 0.1496, 0.6496, 0.5], ["Sb", "4g", 0.3522, 0.8522, 0]], "relaxed_in": "r²SCAN", "starting_structure": "a calculated one from the Alexandria database"}, "values": {"unscreened_plasma_energy_of_free_electrons_eV": 1.81, "least_unscreened_plasma_energy_over_polarisations_eV": 1.35, "polarisation_of_plasmon_and_onset": "along c", "lowest_plasmon_eV": 16.69, "interband_onset_eV": null, "reflectance_percent": {"450 nm": 44, "550 nm": 46, "633 nm": 52, "650 nm": 52}, "permittivity_at_633_nm": {"ε1": 2.7, "ε2": 20}, "interband_ε2": {"0.5 eV": 34, "0.75 eV": 37, "1 eV": 34, "1.25 eV": 28, "1.5 eV": 25, "2 eV": 19, "3 eV": 13, "5 eV": 11}, "colour_CIELAB": {"L*": 74, "a*": 2, "b*": 3, "C*": 4}, "sunlight_absorbed_by_an_opaque_piece_percent": 48, "daylight_through_a_10_nm_film_percent": 28, "width_of_hyperbolic_range_eV": 0.0, "absorption_of_a_small_sphere_in_water_um2_per_um3": {"400 to 700 nm": 15, "700 to 1350 nm": 4.8}, "mean_interband_ε2_from_800_to_2500_nm": 32}, "ground_state": {"method": "r²SCAN", "program": "dft", "energy_above_hull_meV_per_atom": 83, "magnetic_order": "none"}, "notes_on_the_results": {"notes": ["The free electrons' plasma energy is 1.81 eV (1.3 across c and 2.5 along c). The plasmon is given for light polarised along c, where the crystal conducts best. That polarisation's ε₁ first rises through zero at 0.38 eV, but with an ε₂ of 24 that is too damped to count as a plasmon. The lowest zero that is sharp, or has little loss, is the plasmon at 16.69 eV.", "Up to 8 eV, the mean ε₂ of the transitions between bands has a local peak of 38 at 0.7 eV. For light polarised along c, the ε₂ of the transitions between bands is already over 1 at 0.3 eV, the lowest energy that is looked at, so no onset is given. A clear window, in which it stays under 1 just above the plasmon, is looked for only where the plasmon lies under 5 eV.", "The absorption of a small sphere of it in water has no strong, clear peak between 0.5 and 5 eV, but rises to 39 μm² per μm³ by 5 eV. The sphere's plasmon needs ε₁ near −3.5 and a small ε₂.", "From 5.55 eV to 5.87 eV, ε₁ is negative for one polarisation and positive for another, and that is the widest of several such stretches. But to count as hyperbolic it has to be larger in size than ε₂ in both, and no such range is 0.05 eV wide. Within that stretch it comes nearest at 5.72 eV, where ε is 0.52 + 10i across c and −0.91 + 11i along c."]}, "run_times": {"this_property": ["r²SCAN single point with independent-particle optics (10 atoms, 252 k-points, 63-point k-mesh for the optics, 161 bands, k·p interpolation between the k-points): 80 s on 4 vCPUs (AMD EPYC)."]}}